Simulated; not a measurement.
{"formula": "BaSr2F8", "space_group": "Cm", "property": "electric field gradients and quadrupole couplings", "method": {"name": "r²SCAN", "program": "dft", "known_error": "In our tests on 74 crystals, none a known magnet or with a U, 83 quadrupole couplings lay typically 10% from the measured ones, but small ones can be far off, and in four salts with nearly degenerate d orbitals Fe's Mössbauer splittings were mostly 1.6 to 3 times too large."}, "notes": ["The gradients are for atoms at rest. Vzz is the tensor's principal value of largest size. A coupling is the size of eQVzz/h, for the isotope's tabulated quadrupole moment Q (Stone, IAEA, INDC(NDS)-0833, 2021). A site's number counts its element's sites in the structure's order.", "The gradients are those of the magnetic state, whose order, uneven filling of the orbitals or slight distortion can give a site a gradient or an asymmetry that the structure's symmetry forbids. Where it makes a site's atoms differ, the largest is given. An NQR line leaves out the hyperfine field of that order, which would split it.", "The remaining notes are on the crystal's structure and ground state.", "Where the moments lie on non-metals, the gap in r²SCAN can be far narrower than a hybrid functional's.", "r²SCAN can choose the wrong magnetic order, or give one to a crystal that really has none."], "caution": "Some of these results are doubtful; see the notes after them.", "structure": {"cell": {"a": 7.484, "b": 11.057, "c": 4.269, "beta": 95.5}, "sites": [["Ba", "2a", 0, 0, 0], ["Sr", "4b", 0.0413, 0.316, 0.4927], ["F", "2a", 0.4524, 0, 0.1429], ["F", "2a", 0.6298, 0, 0.838], ["F", "4b", 0.0985, 0.2299, 0.0045], ["F", "4b", 0.2333, 0.0885, 0.5423], ["F", "4b", 0.3563, 0.3666, 0.479]], "relaxed_in": "r²SCAN", "starting_structure": "a calculated one from the Alexandria database"}, "values": {"sites": {"Ba": {"Vzz_1e21_V_per_m2": -9.51, "asymmetry": 0.88, "Vzz_axis": "along b", "isotope": "137Ba", "quadrupole_coupling_size_MHz": 54.3, "highest_NQR_line_MHz": 30.5}, "Sr": {"Vzz_1e21_V_per_m2": 4.81, "asymmetry": 0.38, "isotope": "87Sr", "quadrupole_coupling_size_MHz": 35.4, "highest_NQR_line_MHz": 5.84}, "F1": {"Vzz_1e21_V_per_m2": 25.7, "asymmetry": 0.02}, "F2": {"Vzz_1e21_V_per_m2": 21.7, "asymmetry": 0.04}, "F3": {"Vzz_1e21_V_per_m2": -0.74, "asymmetry": 0.42}, "F4": {"Vzz_1e21_V_per_m2": 25.2, "asymmetry": 0.08}, "F5": {"Vzz_1e21_V_per_m2": 0.76, "asymmetry": 0.82}}}, "ground_state": {"method": "r²SCAN", "program": "dft", "energy_above_hull_meV_per_atom": 71, "magnetic_order": "ferromagnetic", "kind_of_order_is_decided_in_this_method": false}, "notes_on_the_results": {"notes": ["Where the asymmetry is near 1, Vzz's sign and axis say little.", "The remaining notes are on the crystal's structure and ground state.", "The magnetic order is undecided, since the lowest states are too close to rank with confidence."]}, "run_times": {"this_property": ["r²SCAN single point with electric field gradients (11 atoms, 240 k-points, spin-polarised): 26 s on 16 vCPUs (AMD EPYC)."]}}